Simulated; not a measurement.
{"formula": "ScCu4In", "space_group": "F-43m", "property": "relaxed structure and formation energy", "method": {"name": "r²SCAN", "program": "dft", "known_error": "On alloys and other crystals with few anions or none in our tests, it missed measured formation enthalpies by 0.05 eV per atom and volumes by 1.5% on average."}, "notes": ["A learned potential took the relaxation's first steps, and DFT finished it. No distortion of lower symmetry was looked for, except any that an order of spins or orbitals brings, so the crystal may be unstable against one.", "The hull is built from a list of measured and predicted phases of these elements, in the same method. Most of those were relaxed by a learned potential and then loosely by DFT, which in a few left the potential's cell as it was.", "In our tests the cohesive energies of 22 transition metals missed by 0.4 eV per atom on average, and a compound carries its elements' errors in proportion.", "The states at the Fermi level are averaged over about 0.1 eV.", "The formation energy is relative to hcp Sc (ferromagnetic in r²SCAN, unlike the real metal; the moments lower it by about 40 meV per atom), fcc Cu and tetragonal In.", "Our list of phases has no other structure of this formula, so none was compared."], "structure": {"cell": {"a": 7.014}, "sites": [["Sc", "4a", 0, 0, 0], ["Cu", "16e", 0.6251, 0.6251, 0.6251], ["In", "4c", 0.25, 0.25, 0.25]], "relaxed_in": "r²SCAN", "before_relaxation": {"source": "a calculated one from the Materials Project", "space_group": "F-43m", "cell": {"a": 7.012}, "sites": [["Sc", "4a", 0, 0, 0], ["Cu", "16e", 0.6252, 0.6252, 0.6252], ["In", "4c", 0.25, 0.25, 0.25]]}}, "values": {"formation_energy_eV_per_atom": -0.3, "energy_above_hull_meV_per_atom": 0, "cohesive_energy_eV_per_atom": 3.97, "band_gap_eV": 0.0, "states_at_fermi_level_per_eV_per_atom": 0.07, "unenhanced_sommerfeld_coefficient_mJ_per_K2_per_mol_of_atoms": 0.16, "density_g_per_cm3": 7.97, "volume_Å3_per_atom": 14.38, "magnetic_order": "none", "dimensions_of_bonding": 3, "is_polar": false, "nearest_neighbours_Å": {"Cu–Cu": 2.48, "Cu–In": 2.91, "Sc–Cu": 2.91}, "neighbours": {"Sc": "12 Cu at 2.91 Å and 4 In at 3.04 Å", "Cu": "6 Cu at 2.48 Å, 3 Sc at 2.91 Å and 3 In at 2.91 Å [icosahedron]", "In": "12 Cu at 2.91 Å and 4 Sc at 3.04 Å"}, "lowest_mixture_of_other_formulas": [{"formula": "ScCu2In", "space_group": "Fm-3m", "share_of_atoms": 0.667, "formation_energy_eV_per_atom": -0.357, "structure_is_from": "the Materials Project"}, {"formula": "Cu", "share_of_atoms": 0.333}], "energy_above_that_mixture_meV_per_atom": -62}, "notes_on_the_results": {"notes": ["The relaxed crystal is itself among the listed phases, one from the Materials Project, and the Materials Project or the COD lists a sample in its space group.", "No lower state came from starting with parallel spins.", "It has no gap, as the valence and conduction bands overlap, by at least 0.33 eV."]}, "run_times": {"relaxation_and_ground_state": ["r²SCAN single point, 5 runs (6 atoms): from 3 s (7×7×7 k-mesh, light settings) to 11 s (7×7×7 k-mesh, spin-polarised, light settings) on 4 vCPUs, summing to 32 s.", "r²SCAN relaxation (6 atoms, 432 k-points, 4 steps): 10 s on 4 vCPUs (AMD EPYC 9R45).", "r²SCAN single point with band energies, 2 runs (6 atoms, 8×8×8 k-mesh): 9 s (bands at 22 k-points) and 21 s (bands at 96 k-points) on 4 vCPUs (Intel Xeon).", "r²SCAN single point with band energies (6 atoms, 8×8×8 k-mesh, bands at 298 k-points): 14 s on 16 vCPUs (Intel Xeon Platinum 8488C).", "Together these used 8.5 vCPU-minutes."]}}